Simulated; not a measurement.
{"formula": "Ra2ThS4", "space_group": "Pbam", "property": "spin–orbit splittings at the band edges", "method": {"name": "r²SCAN with spin–orbit coupling", "program": "dft", "known_error": "In our tests on 11 semiconductors with no atom heavier than tellurium, r²SCAN's split-off energies were typically 5% under the measured ones (in Carrier and Wei, arXiv:cond-mat/0403409), while its gaps are usually too narrow, and its spin splittings have had only one test against measurement (Sakano et al., arXiv:1205.3005)."}, "notes": ["The bands, and so the gap, were made self-consistent with spin–orbit coupling, with no atom moved.", "The crystal has an inversion, which with time reversal keeps every level twofold, so no band's spins are split.", "Coordinates of k are in the reciprocal axes of the conventional cell.", "The remaining notes are on the crystal's structure and ground state.", "Nearly all the compounds of Ra from which the hull is built are copies of like elements' compounds, so a missing competing phase is likelier than usual.", "The gap in r²SCAN+rVV10 is typically 20 to 30% too narrow, by our tests."], "structure": {"cell": {"a": 7.933, "b": 12.807, "c": 4.419}, "sites": [["Ra", "4g", 0.0762, 0.3199, 0], ["Th", "2b", 0, 0, 0.5], ["S", "4g", 0.2146, 0.0504, 0], ["S", "4h", 0.135, 0.8038, 0.5]], "relaxed_in": "r²SCAN+rVV10", "starting_structure": "a guess, made by putting other elements into another crystal's structure, with its cell estimated from like compounds, by learned potentials and a fit to DFT's volumes"}, "values": {"r²SCAN_gap_without_the_coupling_eV": 2.98, "r²SCAN_gap_with_the_coupling_eV": 2.9, "valence_top_at": "zone-boundary point k = (0, 0, 0.5)", "conduction_bottom_at": "Γ", "valence_spin_splitting_meV": 0, "valence_spin_splitting_coefficient_α_eV_Å": 0, "conduction_spin_splitting_meV": 0, "conduction_spin_splitting_coefficient_α_eV_Å": 0}, "ground_state": {"method": "r²SCAN+rVV10", "program": "dft", "energy_above_hull_meV_per_atom": 13, "magnetic_order": "none"}, "notes_on_the_results": {"notes": ["Without the coupling, neither edge is a threefold level that lies clear of the other bands, so no split-off energy is given."]}, "run_times": {"this_property": ["r²SCAN single point, 2 runs (14 atoms): 23 s (30 k-points) and 47 s (135 k-points) on 4 vCPUs (Intel Xeon).", "r²SCAN single point with band energies (14 atoms, 30 k-points, bands at 44 k-points): 24 s on 16 vCPUs (Intel Xeon).", "r²SCAN single point with band energies (14 atoms, 30 k-points, bands at 19 k-points): 39 s on 4 vCPUs (Intel Xeon).", "r²SCAN+SOC single point with band energies (14 atoms, 30 k-points, with a search for the band edges over many further k-points): 9.8 min on 16 vCPUs (Intel Xeon).", "Together these used 2.8 vCPU-hours."]}}